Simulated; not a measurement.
{"material": "HfO2 with Al on 6.25% of the cation sites, Y on 6.25% of the cation sites and compensating vacancies on 3.12% of the O sites, stress-free", "series": ["Fluorite oxides with 2 Al on cation sites, 2 Y on cation sites and 2 anion vacancies, in a cell of 32 formula units, stress-free: the host changes", "HfO2 with n Al on cation sites, n Y on cation sites and n anion vacancies, in a cell of 32 formula units, stress-free: the number n changes", "HfO2 with 2 Al on cation sites, 2 X on cation sites and 2 anion vacancies, in a cell of 32 formula units, stress-free: the element X changes"], "method": "Plane-wave PAW DFT in our DFT code, with static nuclei, in a neutral periodic cell of 32 formula units, Hf28Al2Y2O62. Structures were searched with the learned potential PET-MAD, which also proposed the steps, and relaxed on r²SCAN+rVV10's forces at the k-point (¼, ¼, ¼). Values in r²SCAN, PBEsol and LDA are each relaxed again in that functional, on its own lattice, and HSE06's are single points on the r²SCAN+rVV10 structures. Energies, gaps and charges are taken on four k-points that include Γ, after a search for lower electronic states, which also tries spin in the main method, and in the others if the gap is narrow. A gap is between the last filled and the first empty level there, a defect's included. The smooth cutoff is centred at 570 eV, or 510 eV in HSE06. The cell's edges are free and its angles held, but for the monoclinic phase's own. The polar phase's long axis is a, its polar and spacer layers alternate along b, and its polar axis is c. Space groups are those of the pure oxides. Each phase was tested for a plateau by relaxing its atoms further, towards 0.001 eV/Å, and then its cell if they moved, and any fall of over 0.5 meV per formula unit was kept. The cations are in one fixed quasi-random arrangement. Coordinations are Hoppe's effective ones, with their weighted bond lengths. PET-MAD tried each compensating vacancy or guest anion on each site in turn, separately in each stress-free phase. With several such vacancies that reaches only a few of their arrangements, so a phase's lowest one may lie several to tens of meV per formula unit under the one that is given. The search for the tetragonal phase leans against forms in which Hf and Zr lose their eighth bond, and of two searches for a sevenfold phase, one that keeps it whole is preferred to one that half collapses. Two cells' levels are lined up by the mean electrostatic potential at their O atoms. There is no vibrational, surface or interface energy.", "known_errors": ["The checks against measurements give mean differences, for r²SCAN+rVV10 unless another method is named. Our marks were set beforehand. A value's is in brackets, and changes between compositions or stresses have to be within 50% of their size, with 80% going the right way.", "The polar phase's lattice constants, against measured ones of HfO2 with Ce, Y or Zr and of ZrO2: 0.6% off on 16 values (mark 1%). This met our marks.", "The HSE06 gap, against a film of Hf0.5Zr0.5O2: 6% too high on 1 value (mark 10%). This met our marks.", "The tetragonal phase's energy over the monoclinic's at 0 K, against the heats of that change in hot HfO2 and ZrO2: 28% too high on 2 values (mark 30%); the change is 98% off. This missed our marks.", "Whether the dopants with which one lab found a high remanent polarisation (Y, La, Sr, Ba, Nd, Sm and Er) favour polar over monoclinic HfO2, at 6.25%, more than those with a low one (Al, Ga, In, Mg, Co and Ni): 42 of 42 pairs go the right way. This met our marks. The order within either group wasn't tested.", "Which way HfO2's phases move with more Y, Sr, Ba, Mg or Ce, against experiment: 5 of 6 go the right way. This met our marks. The wrong one is Mg's.", "Other dopants weren't checked, nor the effects of vacancies or strain.", "VASP's r²SCAN+rVV10 differs by 6% on 23 energies (of 36 meV per formula unit on average).", "In undoped crystals, on 33 energies (of 47 meV per formula unit on average), the differences from the RPA are 6% for r²SCAN+rVV10, 33% for r²SCAN, 13% for PBEsol, 35% for LDA and 50% for HSE06.", "A doped cell's stress-free phases are searched twice, the second time harder. So a lower form may remain.", "Another quasi-random arrangement of the dopants changed 84 energies between phases by 24% on average, and 28 meV per formula unit at most."], "doubts": ["Some of these results are doubtful; see the notes after them."], "energy_over_the_polar_phase_meV_per_formula_unit": {"monoclinic (P2₁/c)": {"r²SCAN+rVV10": -32.7, "r²SCAN": -49.8, "PBEsol": -49.0, "HSE06": -59.1, "methods_agree_on_the_sign": "yes among these, but the polar phase isn't kept in LDA"}, "antipolar orthorhombic (Pbca)": {"r²SCAN+rVV10": -14.7, "r²SCAN": -10.6, "PBEsol": -12.1, "HSE06": -5.5, "methods_agree_on_the_sign": "yes among these, but the polar phase isn't kept in LDA"}, "tetragonal (P4₂/nmc)": {"r²SCAN+rVV10": -42.0, "PBEsol": -39.6, "HSE06": -44.5, "methods_agree_on_the_sign": "yes among these, but the polar phase isn't kept in LDA, and there is no value in r²SCAN"}}, "lowest_of_these": {"r²SCAN+rVV10": "tetragonal", "r²SCAN": "monoclinic", "PBEsol": "monoclinic", "HSE06": "monoclinic"}, "r²SCAN+rVV10_over_the_polar_phase_in_two_other_quasi_random_arrangements_searched_once_meV_per_formula_unit": [{"monoclinic": -35.5, "antipolar": -28.4, "tetragonal": -15.4, "Pbcn": 70.7}, {"monoclinic": -24.6, "antipolar": -5.6, "tetragonal": -12.6}], "changes": {"from": "HfO2, stress-free", "the monoclinic (P2₁/c) phase's energy over the polar phase's, in meV per formula unit": {"r²SCAN+rVV10": 11.5, "r²SCAN": 11.9, "PBEsol": 11.8, "HSE06": 10.2, "methods_agree_on_the_sign": "yes among these, but the polar phase isn't kept in LDA"}, "the antipolar orthorhombic (Pbca) phase's energy over the polar phase's, in meV per formula unit": {"r²SCAN+rVV10": 5.1, "r²SCAN": 5.4, "PBEsol": 4.6, "HSE06": 7.9, "methods_agree_on_the_sign": "yes among these, but the polar phase isn't kept in LDA"}, "the tetragonal (P4₂/nmc) phase's energy over the polar phase's, in meV per formula unit": {"r²SCAN+rVV10": -123.3, "PBEsol": -114.9, "HSE06": -121.7, "methods_agree_on_the_sign": "yes among these, but the polar phase isn't kept in LDA, and there is no value in r²SCAN"}, "the polar phase's gap, in eV": {"r²SCAN+rVV10": -0.34, "r²SCAN": -0.31, "PBEsol": -0.28, "HSE06": -0.37, "methods_agree_on_the_sign": "yes among these, but the polar phase isn't kept in LDA"}, "the polar phase's last filled and first empty levels, in eV": {"HSE06": [0.05, -0.33]}}, "phases": {"polar orthorhombic (Pca2₁)": {"search": "PET-MAD relaxed 275 starts, of which 228 kept this phase, and r²SCAN+rVV10 refined 18.", "r²SCAN+rVV10": {"a_b_c_A": [5.195, 5.05, 5.052], "volume_per_cation_site_A3": 33.14, "by_element": {"Al": {"coordination": 4.6, "bond_A": 1.864, "bader_charge_e": 2.59}, "Hf": {"coordination": 6.5, "bond_A": 2.123, "bader_charge_e": 2.72}, "Y": {"coordination": 6.8, "bond_A": 2.296, "bader_charge_e": 2.26}, "O": {"coordination": 3.3, "bond_A": 2.111, "bader_charge_e": -1.39}}, "mean_anion_shifts_from_fluorite_A": {"tetragonal_along_a": 0.299, "polar_along_c": 0.155, "antipolar_along_c": 0.189}, "rms_shift_from_the_pure_phase_A": 0.33}, "r²SCAN": {"a_b_c_A": [5.22, 5.061, 5.065]}, "PBEsol": {"a_b_c_A": [5.193, 5.049, 5.05]}, "gap_eV": {"r²SCAN+rVV10": 4.64, "r²SCAN": 4.67, "PBEsol": 4.1, "HSE06": 5.77}, "lowest_sites_found": [{"what": "anion vacancy", "bonded_sites": ["Al", "Hf", "Hf"], "nearest_dopant_A": 2.1, "nearest_vacancy_A": 5.7}, {"what": "anion vacancy", "bonded_sites": ["Hf", "Hf", "Hf"], "nearest_dopant_A": 3.4, "nearest_vacancy_A": 5.7}]}, "monoclinic (P2₁/c)": {"search": "PET-MAD relaxed 171 starts, of which 171 kept this phase, and r²SCAN+rVV10 refined 13.", "r²SCAN+rVV10": {"a_b_c_A": [5.267, 5.124, 5.164], "angles_deg": [90.0, 90.0, 99.4], "volume_per_cation_site_A3": 34.38, "by_element": {"Al": {"coordination": 5.2, "bond_A": 1.91, "bader_charge_e": 2.59}, "Hf": {"coordination": 6.5, "bond_A": 2.117, "bader_charge_e": 2.71}, "Y": {"coordination": 6.8, "bond_A": 2.256, "bader_charge_e": 2.24}, "O": {"coordination": 3.3, "bond_A": 2.107, "bader_charge_e": -1.38}}}, "r²SCAN": {"a_b_c_A": [5.294, 5.145, 5.167], "angles_deg": [90.0, 90.0, 99.6]}, "PBEsol": {"a_b_c_A": [5.271, 5.128, 5.162], "angles_deg": [90.0, 90.0, 99.7]}, "LDA": {"a_b_c_A": [5.217, 5.08, 5.125], "angles_deg": [90.0, 90.0, 99.6]}, "gap_eV": {"r²SCAN+rVV10": 4.24, "r²SCAN": 4.28, "PBEsol": 3.77, "LDA": 3.72, "HSE06": 5.38}, "last_filled_and_first_empty_levels'_shifts_from_the_polar_phase_eV": {"HSE06": [0.07, -0.32]}, "lowest_sites_found": [{"what": "anion vacancy", "bonded_sites": ["Al", "Hf", "Hf"], "nearest_dopant_A": 2.1, "nearest_vacancy_A": 2.8}, {"what": "anion vacancy", "bonded_sites": ["Al", "Hf", "Hf"], "nearest_dopant_A": 2.0, "nearest_vacancy_A": 2.8}]}, "antipolar orthorhombic (Pbca)": {"search": "PET-MAD relaxed 171 starts, of which 171 kept this phase, and r²SCAN+rVV10 refined 18.", "r²SCAN+rVV10": {"a_b_c_A": [5.2, 5.012, 5.049], "volume_per_cation_site_A3": 32.9, "by_element": {"Al": {"coordination": 5.4, "bond_A": 1.93, "bader_charge_e": 2.6}, "Hf": {"coordination": 6.6, "bond_A": 2.122, "bader_charge_e": 2.72}, "Y": {"coordination": 6.3, "bond_A": 2.264, "bader_charge_e": 2.25}, "O": {"coordination": 3.3, "bond_A": 2.111, "bader_charge_e": -1.39}}}, "r²SCAN": {"a_b_c_A": [5.212, 5.026, 5.064]}, "PBEsol": {"a_b_c_A": [5.197, 5.011, 5.049]}, "LDA": {"a_b_c_A": [5.147, 4.971, 5.006]}, "gap_eV": {"r²SCAN+rVV10": 4.57, "r²SCAN": 4.6, "PBEsol": 4.05, "LDA": 4.04, "HSE06": 5.69}, "last_filled_and_first_empty_levels'_shifts_from_the_polar_phase_eV": {"HSE06": [-0.08, -0.15]}, "lowest_sites_found": [{"what": "anion vacancy", "bonded_sites": ["Al", "Hf", "Hf"], "nearest_dopant_A": 2.1, "nearest_vacancy_A": 4.8}, {"what": "anion vacancy", "bonded_sites": ["Al", "Hf", "Hf", "Y"], "nearest_dopant_A": 2.2, "nearest_vacancy_A": 4.8}]}, "tetragonal (P4₂/nmc)": {"search": "PET-MAD relaxed 171 starts, of which 171 kept this phase, and r²SCAN+rVV10 refined 14.", "r²SCAN+rVV10": {"a_b_c_A": [5.134, 5.081, 5.076], "volume_per_cation_site_A3": 33.1, "by_element": {"Al": {"coordination": 4.3, "bond_A": 1.829, "bader_charge_e": 2.58}, "Hf": {"coordination": 6.6, "bond_A": 2.129, "bader_charge_e": 2.73}, "Y": {"coordination": 6.8, "bond_A": 2.312, "bader_charge_e": 2.26}, "O": {"coordination": 3.3, "bond_A": 2.113, "bader_charge_e": -1.39}}, "rms_shift_from_the_pure_phase_A": 0.41, "share_of_Hf_and_Zr_with_eight_bonds_of_those_that_vacancies_allow": 0.33}, "PBEsol": {"a_b_c_A": [5.128, 5.08, 5.075]}, "LDA": {"a_b_c_A": [5.081, 5.036, 5.031]}, "gap_eV": {"r²SCAN+rVV10": 4.75, "PBEsol": 4.22, "LDA": 4.21, "HSE06": 5.92}, "last_filled_and_first_empty_levels'_shifts_from_the_polar_phase_eV": {"HSE06": [-0.01, 0.14]}, "lowest_sites_found": [{"what": "anion vacancy", "bonded_sites": ["Hf", "Hf", "Hf", "Hf"], "nearest_dopant_A": 4.0, "nearest_vacancy_A": 5.3}, {"what": "anion vacancy", "bonded_sites": ["Al", "Hf", "Hf", "Hf"], "nearest_dopant_A": 2.1, "nearest_vacancy_A": 5.3}]}, "non-polar orthorhombic (Pbcn)": {"search": "PET-MAD relaxed 203 starts, of which 184 kept this phase, and r²SCAN+rVV10 refined 12.", "not_found": "In r²SCAN+rVV10 it relaxed to a structure nearer to the polar phase. It ended 0.18 Å rms from the pure polar phase, with 1 atom over 0.7 Å from its sites, and 15% of the way to the Pbcn phase. That end lies at +5.9 meV per formula unit from the polar phase."}}, "r²SCAN+rVV10_structure_of_the_polar_phase": {"cell_A": [[10.391, 0.0, 0.0], [0.0, 10.1, 0.0], [0.0, 0.0, 10.103]], "fractional_positions": {"Al": "0.0008 0.0004 0.0076; 0.5453 0.4813 0.4986", "Hf": "0.0195 0.0134 0.4890; 0.9862 0.2396 0.2354; 0.9844 0.2296 0.7587; 0.0194 0.5082 0.0042; 0.0028 0.4963 0.5122; 0.9850 0.7461 0.2489; 0.9837 0.7426 0.7516; 0.2322 0.0105 0.2328; 0.2477 0.0125 0.7402; 0.2653 0.2615 0.0182; 0.2720 0.2487 0.4998; 0.2350 0.5085 0.7433; 0.2701 0.7265 0.0082; 0.2320 0.7512 0.5127; 0.4884 0.9979 0.9930; 0.5125 0.0154 0.5097; 0.4933 0.2452 0.2522; 0.4845 0.2554 0.7600; 0.5236 0.5112 0.9931; 0.5011 0.7429 0.2464; 0.7309 0.0023 0.2377; 0.7306 0.0057 0.7517; 0.7590 0.2441 0.0027; 0.7727 0.2334 0.4949; 0.7325 0.5052 0.2529; 0.7356 0.5053 0.7386; 0.7666 0.7452 0.9923; 0.7556 0.7582 0.5093", "Y": "0.2468 0.5183 0.2751; 0.4847 0.7372 0.7287", "O": "0.1325 0.1421 0.1137; 0.1199 0.1482 0.3677; 0.1403 0.1425 0.6226; 0.0878 0.0737 0.8657; 0.0778 0.4004 0.1691; 0.1779 0.4118 0.4541; 0.0633 0.4036 0.6902; 0.1837 0.4143 0.9249; 0.1371 0.6468 0.1327; 0.0886 0.6386 0.3891; 0.1186 0.6356 0.6347; 0.1212 0.6614 0.8827; 0.0807 0.8996 0.1340; 0.1605 0.9000 0.3879; 0.1020 0.8854 0.6512; 0.3899 0.1147 0.1258; 0.3675 0.0944 0.3775; 0.3932 0.1210 0.6333; 0.3381 0.1279 0.8784; 0.3279 0.3385 0.1885; 0.4340 0.3537 0.4268; 0.3169 0.3425 0.6804; 0.4313 0.3484 0.9320; 0.3956 0.6131 0.1202; 0.3445 0.7101 0.3594; 0.3585 0.6104 0.6089; 0.3706 0.6048 0.8749; 0.3412 0.8655 0.1399; 0.3548 0.8849 0.5988; 0.3563 0.8743 0.8754; 0.6349 0.1389 0.1250; 0.6206 0.1286 0.3766; 0.6356 0.1401 0.6249; 0.5909 0.1248 0.8742; 0.5783 0.3972 0.1578; 0.6821 0.3914 0.4212; 0.5677 0.4065 0.6649; 0.6775 0.3939 0.9041; 0.6436 0.6409 0.1210; 0.5693 0.5924 0.3562; 0.6342 0.6223 0.5980; 0.6250 0.6343 0.8662; 0.5800 0.8984 0.1389; 0.6264 0.8657 0.3803; 0.6073 0.8881 0.6279; 0.6512 0.8859 0.8970; 0.8868 0.0965 0.1089; 0.8673 0.1026 0.3640; 0.8912 0.1016 0.6199; 0.8381 0.1268 0.8622; 0.8208 0.3391 0.1738; 0.9319 0.3394 0.4141; 0.8269 0.3425 0.6634; 0.9378 0.3369 0.9330; 0.8901 0.6053 0.1292; 0.8378 0.6216 0.3775; 0.8776 0.6138 0.6268; 0.8712 0.6075 0.8755; 0.8235 0.8422 0.1662; 0.9121 0.8576 0.4176; 0.8353 0.8509 0.6725; 0.9241 0.8611 0.9190"}}, "notes_on_the_results": {"doubts": ["The cell that is listed as the polar phase is strongly distorted, and lies 40% of the way to the tetragonal phase. The other energies count from it.", "In LDA, the polar phase distorted past our own limits for counting it as that phase, or changed its variant. It ended 0.36 Å rms from the pure polar phase, with 9 atoms over 0.7 Å from its sites, and 49% of the way to the tetragonal phase.", "The cell that is listed as tetragonal is so only on average. It has distorted with the cell's own period, and only 33% of the Hf and Zr that could have eight bonds keep them. An undistorted tetragonal phase would lie higher.", "In r²SCAN, the tetragonal phase distorted past our own limits for counting it as that phase. It ended 0.42 Å rms from the pure tetragonal phase, with 6 atoms over 0.7 Å from its sites, and 26% of the way to the antipolar phase."]}, "run_times": ["one phase's search with PET-MAD, and its r²SCAN+rVV10 relaxations in our DFT code, 20 runs (94 atoms): 626 to 5,467 s each on 8 vCPUs (AMD EPYC, Intel Xeon).", "tighter r²SCAN+rVV10 relaxations of the phases in our DFT code, 13 runs (94 atoms): 56 to 270 s each on 8 vCPUs (AMD EPYC, Intel Xeon).", "r²SCAN+rVV10 single points in our DFT code, with a search for lower electronic states and Bader charges (94 atoms): 5,379 s on 8 vCPUs (Intel Xeon).", "the phases, bands and saddle relaxed again in r²SCAN, in our DFT code, with steps from PET-MAD (94 atoms): 2,269 s on 8 vCPUs (Intel Xeon).", "tighter r²SCAN relaxations of the phases in our DFT code (94 atoms): 225 s on 8 vCPUs (Intel Xeon).", "r²SCAN single points in our DFT code, with a search for lower electronic states (94 atoms): 615 s on 8 vCPUs (AMD EPYC).", "the phases, bands and saddle relaxed again in PBEsol, in our DFT code, with steps from PET-MAD (94 atoms): 2,684 s on 8 vCPUs (Intel Xeon).", "tighter PBEsol relaxations of the phases in our DFT code (94 atoms): 322 s on 8 vCPUs (Intel Xeon).", "PBEsol single points in our DFT code, with a search for lower electronic states (94 atoms): 353 s on 8 vCPUs (Intel Xeon).", "the phases, bands and saddle relaxed again in LDA, in our DFT code, with steps from PET-MAD (94 atoms): 760 s on 8 vCPUs (Intel Xeon).", "tighter LDA relaxations of the phases in our DFT code (94 atoms): 184 s on 8 vCPUs (Intel Xeon).", "LDA single points in our DFT code, with a search for lower electronic states (94 atoms): 89 s on 8 vCPUs (Intel Xeon).", "HSE06 single points in our DFT code, with a search for lower electronic states (94 atoms): 2,857 s on 16 vCPUs (AMD EPYC).", "r²SCAN+rVV10 single points in our DFT code, with a search for lower electronic states, 2 runs (94 atoms): 451 to 673 s each on 8 vCPUs (AMD EPYC, Intel Xeon).", "HSE06 single points in our DFT code, with a search for lower electronic states (94 atoms): 14 s on one H100."]}